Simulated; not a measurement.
{"formula": "Co2TiO4", "space_group": "Imma", "property": "band gap", "method": {"name": "HSE06, without phonons or spin–orbit coupling", "program": "dft", "known_error": "In our tests on 44 magnetic insulators of 3d metals, HSE06 missed the measured gap, mostly an edge of absorption, by 0.7 eV on average, and was usually too wide."}, "notes": ["The least direct gap is taken within one spin.", "Coordinates of k are in the reciprocal axes of the conventional cell.", "The remaining notes are on the crystal's structure and ground state.", "r²SCAN+U can choose the wrong magnetic order, or give one to a crystal that really has none."], "caution": "The crystal's structure or ground state is in some doubt; see the notes after the results.", "structure": {"cell": {"a": 5.912, "b": 5.987, "c": 8.576}, "sites": [["Co", "4c", 0.25, 0.25, 0.25], ["Co", "4e", 0, 0.25, 0.6365], ["Ti", "4a", 0, 0, 0], ["O", "8h", 0, 0.012, 0.2269], ["O", "8i", 0.2228, 0.25, 0.9991]], "relaxed_in": "r²SCAN+U (U = 2.3 eV on Co and 1.4 eV on Ti)", "starting_structure": "a calculated one from the Materials Project"}, "values": {"band_gap_eV": 2.11, "gap_type": "between opposite spins", "valence_top_at": "zone-boundary point k = (0, 0, 1)", "conduction_bottom_at": "Γ", "least_direct_gap_eV": 2.32, "least_direct_gap_at": "zone-boundary point k = (0, 0, 1)", "sizes_of_the_largest_moments_within_atomic_spheres_μB": {"Co": 2.59}}, "measured": ["Measured on Co2TiO4 (alloy, Fd-3m): ordered moment 2.11 μB (for Co, 1.6 K, neutron powder diffraction)."], "ground_state": {"method": "r²SCAN+U", "program": "dft", "energy_above_hull_meV_per_atom": 15, "band_gap_eV": 1.26, "magnetic_order": "ferrimagnetic"}, "notes_on_the_results": {"notes": ["The valence top is in the spin of the positive moments, and the conduction bottom in the other.", "The remaining notes are on the crystal's structure and ground state.", "The crystal lies 15 meV per atom above another structure of this formula, one built by analogy with a form of Mn₂TiO₄, in space group P4_322.", "In rougher runs, whose k-points may differ, another magnetic order has nearly the lowest one's energy, and a gap in r²SCAN+U that is about 0.4 eV wider."]}, "run_times": {"this_property": ["HSE06 single point with band energies (14 atoms, 48 k-points, bands at 3 k-points, spin-polarised): 64 s on 16 vCPUs (AMD EPYC)."]}}